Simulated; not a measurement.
{"formula": "Mg8IrGe2", "space_group": "C2/m", "property": "Mössbauer parameters", "of": {"nucleus": "193Ir"}, "method": {"name": "r²SCAN", "program": "dft", "known_error": "These runs use's own PAW data, which differ from the ground state's."}, "notes": ["Spin–orbit coupling is left out, which can move the gradients at and beside Ir. In our tests it moved some heavy elements' by next to nothing, and Bi's in Bi₂Se₃ by over half."], "structure": {"cell": {"a": 15.661, "b": 4.45, "c": 6.666, "beta": 113.76}, "sites": [["Mg", "4i", 0.0957, 0, 0.4333], ["Mg", "4i", 0.1603, 0, 0.9383], ["Mg", "4i", 0.3183, 0, 0.7314], ["Mg", "4i", 0.4751, 0, 0.1964], ["Ir", "2a", 0, 0, 0], ["Ge", "4i", 0.321, 0, 0.3173]], "relaxed_in": "r²SCAN", "starting_structure": "a calculated one from the Alexandria database"}, "values": {"sites": {"Ir": {"isomer_shift_mm_per_s": 0.52, "quadrupole_splitting_mm_per_s": 2.32, "Vzz_1e21_V_per_m2": 14.0, "asymmetry": 0.69, "Vzz_axis": "along b"}}}, "ground_state": {"method": "r²SCAN", "program": "dft", "energy_above_hull_meV_per_atom": 82, "magnetic_order": "none"}, "notes_on_the_results": {"notes": ["The parameters are for atoms at rest. Velocities are for the γ ray of 73 keV. The splitting has the sign of eQVzz, for the ground level's tabulated quadrupole moment Q of +751 mb (Stone, IAEA, INDC(NDS)-0833, 2021).", "By Löwdin's projections in the DFT code, Ir's d orbitals hold 8.79 electrons, and dxy + dx²−y² − (dxz + dyz)/2 − dz² is −0.03, with z along the axis of Vzz. These counts move charge from anions to cations, so they compare only between sites with like neighbours, and to about 0.03 electron. A positive imbalance makes Vzz more positive, but uneven p orbitals, which aren't counted, often outweigh it.", "The isomer shift is against Ir metal, from the density at the nucleus by a straight line that is fitted to the measured shifts of 7 sites. So few sites make the known error itself unsure, and five of them are complex ions, which we calculated in salts of our own choice."]}, "run_times": {"this_property": ["r²SCAN single point with electric field gradients (11 atoms, 960 k-points): 2.5 min on 4 vCPUs (Intel Xeon).", "r²SCAN single point with electric field gradients on a coarser k-mesh as a check (11 atoms, 432 k-points): 82 s on 4 vCPUs (Intel Xeon).", "r²SCAN single point (11 atoms, 432 k-points): 13 s on 16 vCPUs (AMD EPYC).", "Together these used 19 vCPU-minutes."]}}